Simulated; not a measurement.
{"material": "amorphous Al₅₅Si₄₅ oxynitride with 6% N", "nominal_atomic_percent": {"Al": 20.56, "N": 3.76, "O": 58.86, "Si": 16.82}, "how_its_cells_were_made": "The learned potential PET-MAD-S 1.6 cooled 6 melts of about 101 atoms (starting temperature 3600 to 4200 K) at 80 to 92 K/ps, with its pressure corrected to DFT's, to 45% of their starting temperature, and then to 300 K in a few ps. VASP, in r²SCAN+rVV10 without spin, then relaxed each glass's atoms and volume at 0 K. Springs kept the hot anions from pairing. So fast a quench leaves more disorder than a real glass has, and the composition may really crystallise or unmix.", "cell": "Number 6 of 6. One cell's values scatter about the glass's.", "atoms_in_the_cell": {"Al": 22, "N": 4, "O": 61, "Si": 17}, "structure": {"method": "A learned potential's quench, last relaxed in r²SCAN+rVV10 by our DFT code.", "cubic_cell_side_angstrom": 10.646, "positions_angstrom": {"Al": [[2.72, 7.78, 3.2], [1.61, 2.34, 8.05], [4.76, 6.85, 0.87], [1.71, 9.92, 9.33], [9.55, 10.25, 0.46], [2.86, 3.26, 10.2], [9.49, 5.88, 2.25], [1.84, 7.4, 8.35], [7.47, 1.6, 7.5], [7.59, 7.27, 6.57], [8.85, 5.27, 9.68], [4.39, 9.28, 9.69], [3.8, 4.06, 6.96], [9.25, 0.65, 3.34], [7.05, 9.05, 0.08], [10.49, 2.61, 0.05], [1.26, 10.35, 1.78], [6.99, 4.67, 7.07], [6.2, 1.03, 2.7], [8.84, 9.81, 6.03], [2.38, 5.05, 2.58], [2.63, 2.68, 4.75]], "N": [[8.87, 8.37, 7.09], [6.22, 8.31, 5.9], [5.82, 5.43, 1.72], [9.6, 4.62, 3.53]], "O": [[6.85, 2.04, 9.03], [8.53, 4.32, 8.12], [3.11, 3.3, 8.4], [7.97, 5.71, 5.74], [8.84, 7.23, 3.16], [0.45, 3.61, 7.81], [5.27, 4.82, 7.16], [4.12, 2.45, 0.34], [7.84, 1.03, 2.47], [0.53, 8.63, 8.51], [5.98, 1.41, 4.35], [0.68, 10.03, 0.09], [8.26, 9.12, 1.46], [5.17, 8.6, 0.49], [10.17, 1.89, 4.07], [4.26, 2.86, 5.68], [10.48, 2.92, 1.69], [2.04, 6.34, 4.06], [4.7, 6.35, 9.79], [2.15, 9.85, 5.78], [8.46, 5.21, 0.94], [6.82, 0.17, 0.11], [7.01, 2.9, 0.85], [5.13, 6.47, 4.14], [6.91, 6.38, 7.9], [1.45, 0.49, 8.04], [1.78, 9.05, 2.72], [8.64, 9.72, 4.19], [6.48, 8.55, 3.22], [0.45, 6.07, 1.49], [2.2, 4.47, 0.73], [2.43, 4.47, 5.87], [6.82, 2.88, 6.41], [9.11, 1.42, 10.52], [7.26, 0.02, 6.7], [6.19, 4.04, 4.16], [4.83, 0.47, 1.9], [8.85, 9.35, 9.69], [7.09, 7.38, 10.22], [1.37, 2.29, 9.89], [9.36, 3.61, 5.84], [2.26, 1.08, 1.66], [10.22, 10.62, 2.1], [2.93, 8.63, 8.96], [10.32, 0.0, 6.01], [3.34, 6.71, 1.93], [3.18, 1.0, 4.21], [1.68, 1.89, 6.16], [9.52, 6.78, 9.24], [6.88, 4.9, 9.86], [1.51, 3.59, 3.55], [3.83, 4.3, 3.24], [1.61, 6.19, 9.56], [5.63, 9.42, 8.43], [9.18, 1.8, 7.66], [10.38, 4.39, 10.18], [4.01, 8.82, 4.22], [3.4, 0.01, 10.24], [0.03, 5.88, 5.71], [2.2, 6.88, 6.74], [4.65, 10.47, 6.16]], "Si": [[0.95, 5.4, 0.1], [5.51, 8.01, 4.41], [5.79, 2.78, 5.12], [6.94, 4.54, 0.85], [8.11, 8.63, 3.0], [1.16, 0.33, 6.39], [5.25, 5.06, 3.29], [7.41, 1.62, 10.47], [5.89, 9.68, 6.85], [10.54, 3.21, 3.24], [6.23, 6.36, 9.35], [3.51, 10.32, 5.01], [9.63, 3.3, 7.37], [9.55, 8.27, 8.63], [1.65, 5.89, 5.62], [3.68, 1.01, 0.92], [9.39, 5.05, 5.12]]}}, "density": {"method": "The volume that VASP's r²SCAN+rVV10 gave after the learned potential's quench.", "known_error": "It was 4% from the measured density (root mean square) in 45 oxide glasses and dense films.", "g_per_cm3": 2.89}, "thermal_conductivity": {"method": "Calculated by the harmonic theory of Allen and Feldman, in r²SCAN+rVV10 without spin, by our plane-wave PAW DFT code. That relaxed the cell's atoms again at its volume, to 0.003 eV/Å, and found its force constants by perturbation theory, at 500 eV and Γ. They were interpolated to 4×4×4 wavevectors, with the long-ranged forces of the Born charges. A mode's diffusivity sums its couplings to the others by the heat flux, and we gave that sum's delta function a Gaussian's standard deviation of 1.5 meV, which is four spacings of the lower half of the modes. The modes have Bose–Einstein statistics, and the structure is frozen at every temperature. Anharmonicity, the long free paths of sound waves, any electrons' heat and a film's interfaces are left out.", "known_error": "It usually reads low, and it failed its check on films. For about 55 bulk oxide glasses at room temperature, it gave a median 0.8 of the measured value, and 0.65 to 1.1 for eight in ten. About a quarter of those were measured as diffusivities, which we multiplied by our own heat capacities. For 19 oxide and nitride films the median was 0.8 too, but that range was 0.5 to 1.6, and it predicted the changes between one laboratory's films no better than assuming none. In–Zn and In–Ga–Zn oxides read 0.45 to 0.75, and no oxide of Hf or Zr could be checked. Other temperatures are nearly unchecked, and the cold values can be much lower still, as Si₃N₄'s was at 100 K.", "cautions": ["Some of these results are doubtful; see the notes after them."], "at_300_k_w_per_m_k": 1.21, "along_x_y_and_z_at_300_k_w_per_m_k": [1.21, 1.17, 1.24], "by_temperature_w_per_m_k": {"100 K": 0.513, "150 K": 0.773, "200 K": 0.965, "250 K": 1.1, "300 K": 1.21, "400 K": 1.34, "500 K": 1.42, "600 K": 1.47}, "notes_on_the_results": {"cautions": ["In this cell, some interpolated modes away from Γ are imaginary, and are left out.", "In this cell, halving or doubling the Gaussian changes the value at 100 K by 10%."]}}, "dielectric_response": {"method": "Perturbation theory in r²SCAN+rVV10 by our DFT code, on a shifted 2×2×2 mesh, with the ions' part from the harmonic modes at Γ. One soft mode can dominate that part in a cell.", "known_error": "These weren't themselves checked against measurements. In 356 oxide cells both constants were a median 2% above those of a method in VASP, whose static constant erred by about 25% against measured oxides. That one was 1.6 to 1.8 times too high for five of nine films with much La or Zr, and only 0.4 to 0.6 of the four highest measured constants, those of Nb₂O₅, SrTa₂O₆, LaLuO₃ and a bismuth borate.", "electronic_dielectric_constant": 2.7, "static_dielectric_constant": 7.12, "mean_born_charges_e": {"Al": 2.8, "N": -2.07, "O": -1.76, "Si": 3.2}}, "run_times": ["r²SCAN+rVV10 relaxation, perturbation theory with a field and Allen–Feldman sums in our DFT code (104 atoms): 417 s on 16 vCPUs (AMD EPYC)."]}